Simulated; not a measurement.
{"formula": "Sr2ZnMoO6", "space_group": "I4/m", "property": "band gap under pressure", "method": {"name": "r²SCAN, from cells of slightly less and more volume with the shape and atoms relaxed, at 0 K", "program": "dft", "known_error": "In our tests of r²SCAN on nine mostly stiff crystals without moments, the gap's dE/d ln V was on average 1.0 eV from the measured one and its dE/dP 7 meV per GPa, though a soft crystal's error per GPa can be many times that."}, "notes": ["The remaining notes are on the crystal's structure and ground state.", "The gap in r²SCAN is typically 20 to 30% too narrow, by our tests."], "caution": "Some of these results are doubtful; see the notes after them.", "values": {"gap_slope_with_pressure_meV_per_GPa": -13.6, "gap_slope_with_log_volume_eV": 2.03, "least_direct_gap_slope_with_log_volume_eV": null, "hydrostatic_bulk_modulus_GPa": 149}, "structure": {"cell": {"a": 5.562, "c": 8.019}, "sites": [["Sr", "4d", 0, 0.5, 0.25], ["Zn", "2a", 0, 0, 0], ["Mo", "2b", 0, 0, 0.5], ["O", "4e", 0, 0, 0.2607], ["O", "8h", 0.2188, 0.3021, 0]], "relaxed_in": "r²SCAN", "starting_structure": "a measured one from the Crystallography Open Database"}, "ground_state": {"method": "r²SCAN", "program": "dft", "energy_above_hull_meV_per_atom": 3, "band_gap_eV": 2.51, "magnetic_order": "none"}, "notes_on_the_results": {"notes": ["With 2% less and more volume (steps of 0.02 in ln V), and the shape and atoms relaxed, the pressure changes by +3.12 and −2.84 GPa, which is a bulk modulus of 149 GPa. Each 1% of volume changes a by 0.37% and c by 0.26%.", "The r²SCAN gap changes by −43 meV when squeezed and by +39 meV when stretched, so dE/d ln V is 2.03 eV and dE/dP is −13.6 meV per GPa.", "The least direct gap changes by −37 meV when squeezed and by +6 meV when stretched. Those make no single slope. The squeezed side alone gives a dE/d ln V of 1.83 eV and the stretched side 0.28, and neither counts as a result.", "Its elastic constants didn't settle whether the structure is mechanically stable, and these results are for it with its symmetry kept."]}, "run_times": {"this_property": ["r²SCAN relaxation in a fixed cell, 5 runs (10 atoms, 300 k-points): from 6 s (1 step) to 19 s (5 steps) on 16 vCPUs (AMD EPYC), summing to 64 s.", "r²SCAN single point with band energies, 3 runs (10 atoms, 4×4×4 k-mesh): from 9 s (bands at 37 k-points) to 10 s (bands at 45 k-points) on 4 vCPUs (AMD EPYC), summing to 28 s.", "Together these used 19 vCPU-minutes."]}}